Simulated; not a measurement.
{"formula": "BaSi2O5", "space_group": "Pnma", "property": "the electronic and static permittivities, Born charges and optical vibrations at Γ", "method": {"name": "the dielectric response, starting from the crystal as relaxed in HSEsol", "program": "our DFT code", "run_in": "HSEsol", "as_run": ["Our DFT code calculated the response to a field and the vibrations at Γ by perturbation theory in HSEsol, for the relaxed crystal. The force constants come from a coarser k-mesh than usual, and are corrected by the change that r²SCAN shows between the two."], "by_quantity": ["birefringence: HSEsol, of the electrons alone, at long wavelengths; in size", "refractive index: HSEsol, of the electrons alone, at long wavelengths"], "in_general": "Perturbation theory gives the electronic permittivity and, except in most magnets, the Born charges. Where it can't take the ground state's functional, another stands in. Harmonic vibrations give the ions' part. Against measurements, r²SCAN's electronic permittivity was typically 5% off (HSE06's 2%), at worst 31% high or 66% low, and the top frequency 3%. Across 120 crystals, r²SCAN's static permittivity was typically 4% off below 20, and 21% above. Our DFT code gives the electrons' response and force constants. A repeat uses VASP. Our own scripts take slopes where runs give only forces or Berry phases, impose symmetry and sum rules, find the modes, and apply Gonze and Lee's formulas."}, "notes": ["Our DFT code calculated the response to a field and the vibrations at Γ by perturbation theory in HSEsol, for the relaxed crystal. The force constants come from a coarser k-mesh than usual, and are corrected by the change that r²SCAN shows between the two."], "structure": {"cell": {"a": 13.425, "b": 7.646, "c": 4.61}, "sites": [["Ba", "4c", 0.0435, 0.25, 0.2143], ["Si", "8d", 0.1828, 0.5474, 0.6392], ["O", "4c", 0.34, 0.25, 0.05], ["O", "8d", 0.0856, 0.0391, 0.7636], ["O", "8d", 0.2184, 0.0532, 0.345]], "relaxed_in": "HSEsol", "starting_structure": "a measured one from the Crystallography Open Database"}, "values": {"electronic_permittivity": 2.59, "static_permittivity": 7.8, "refractive_index": 1.61, "birefringence": 0.027, "lowest_optical_vibration_at_Γ_in_cm⁻¹": 52, "highest_vibration_at_Γ_without_the_longitudinal_shift_in_cm⁻¹": 1196, "highest_vibration_at_Γ_with_the_longitudinal_shift_in_cm⁻¹": 1197}, "notes_on_the_results": {"notes": ["Electronic permittivity ε∞, with the ions held: 2.63 along a, 2.60 along b and 2.54 along c, with a mean of 2.59. Well below the gap and above the vibrations, the mean gives a refractive index of 1.610, and the birefringence is 0.027.", "Born charges in e, as means over directions: Ba +2.63, Si +3.14, O1 −1.80 (principal values −2.93, −1.39 and −1.09), O2 −1.77 (principal values −2.13, −1.69 and −1.48), O3 −1.79 (principal values −2.76, −1.55 and −1.04).", "Static permittivity, with the ions free and the cell held: 6.42 along a, 8.45 along b and 8.57 along c, with a mean of 7.81. Of the 5.22 that the ions add to the mean, 1.27 comes from the vibration at 92 cm⁻¹ (kinetic energy 51% Ba, 30% O and 20% Si), 1.25 from that at 109 cm⁻¹ (49% Ba, 31% O and 20% Si) and 0.54 from that at 136 cm⁻¹ (57% O, 32% Ba and 11% Si). The polar vibrations' mean frequency, weighted by what each adds and taken over inverse squares, is 128 cm⁻¹.", "Optical vibrations at Γ, without the longitudinal shift, run from 52 to 1196 cm⁻¹, and number 93. The lowest one's kinetic energy is 67% O and 26% Si, and the highest one's 61% O and 39% Si. With the field that a long polar wave brings, the highest frequency in any direction is 1197 cm⁻¹."]}, "run_times": {"this_calculation": ["Our DFT code, HSEsol DFPT Γ-point phonons with their ground state (32 atoms, 8 k-points): 21 min on 16 vCPUs (AMD EPYC).", "Our DFT code, r²SCAN DFPT Γ-point phonons with their ground state, 2 runs (32 atoms): 36 s (24 k-points) and 45 s (8 k-points) on 16 vCPUs (AMD EPYC).", "Our DFT code, HSEsol single point (32 atoms, 6 k-points): 46 s on 16 vCPUs (AMD EPYC).", "Our DFT code, HSEsol DFPT permittivity and Born charges with their ground state (32 atoms, 6 k-points): 9.7 min on 16 vCPUs (Intel Xeon).", "Together these used 8.6 vCPU-hours."]}}